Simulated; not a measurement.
{"formula": "La2O2Te", "space_group": "I4/mmm", "property": "point defect", "of": {"defect": "O on Te's site"}, "method": {"name": "HSE06 supercell at one k-point, with the atoms held where r²SCAN left them after a search in PBEsol, and corrected for its size", "program": "VASP 6.6.1, with our DFT code for the band gap and the permittivities, and pydefect 0.10.1 for the correction", "known_error": "This sort of defect wasn't checked systematically, but donors' levels deeper than 0.1 eV were 0.3 eV from measured ones on average, and anion vacancies' 0.5 eV."}, "notes": ["Charges from +2 to −2 were calculated, in a supercell of 60 atoms whose images lie 11.7 Å apart. There, at one mean-value k-point, away from Γ, VASP relaxed 17 defect structures with PBEsol, and then, with r²SCAN, the best at each charge that the defect held. A relaxation stops, often at its first step in the second functional, once it is predicted to gain under 4 meV more in the first or 8 meV in the second, and that gain is counted. One that runs out of steps may have up to 50 meV left. The size correction (after Kumagai and Oba) uses a static permittivity of 16 to 24 by axis.", "The remaining notes are on the crystal's structure and ground state.", "The gap in r²SCAN is typically 20 to 30% too narrow, by our tests.", "With spin–orbit coupling a gap in r²SCAN is usually too narrow, so it needn't be nearer the real one than the gap without."], "caution": "Some of these results are doubtful; see the notes after them.", "structure": {"cell": {"a": 4.131, "c": 13.159}, "sites": [["La", "4e", 0, 0, 0.3409], ["O", "4d", 0, 0.5, 0.25], ["Te", "2a", 0, 0, 0]], "relaxed_in": "r²SCAN", "starting_structure": "a measured one from the Crystallography Open Database"}, "values": {"host_band_gap_eV": 2.78, "stable_charges": [2, 0, -1], "transition_levels": [{"charges": "+2/0", "above_valence_band_eV": 0.67, "below_conduction_band_eV": 2.11}, {"charges": "0/-1", "above_valence_band_eV": 2.57, "below_conduction_band_eV": 0.21}]}, "ground_state": {"method": "r²SCAN", "program": "our DFT code", "energy_above_hull_meV_per_atom": 0, "magnetic_order": "none"}, "notes_on_the_results": {"notes": ["VASP then ran HSE06 on six of the defect's structures and on the perfect cell, with the atoms held. Those are the states that were stable in r²SCAN or might become so, and the hybrid hasn't tested any other charge. The valence-band top is the perfect cell's highest level, moved by r²SCAN's step from its k-point to the true top, and the gap of 2.8 eV is HSE06's by our DFT code. These values leave out spin–orbit coupling, which narrows the ground state's gap by 0.19 eV.", "As the Fermi level rises through the gap, the defect's charge goes from +2 to 0, then −1. (+2/0) lies 0.67 eV above the valence-band top and 2.11 eV below the conduction-band bottom. It takes more than one electron at once (negative U), and there the charge +1 lies 0.33 eV higher. (0/−1) lies 2.57 eV above the valence-band top and 0.21 eV below the conduction-band bottom.", "Counting from the valence-band top, the study from r²SCAN's energies, in the same gap, has (+2/0) at 0.59 eV; (0/−1) at 2.47 eV.", "At a charge of 0, it has 2 La at 2.24 Å, 2 Te at 3.32 Å and 4 O at 3.58 Å, where Te had 8 La at 3.59 Å, 8 O at 3.88 Å and 4 Te at 4.13 Å (of which 6 La are now 4.00 to 5.12 Å away, 4 O are now 4.74 Å away and 2 Te are now 5.16 Å away), and lies 1.7 Å off the site. At a charge of −1, with one unpaired electron and 46% of the atoms' spin on two La and one O, it has 2 La at 2.19 Å, 2 Te at 3.31 Å and 4 O at 3.61 Å, where Te had 8 La at 3.59 Å, 8 O at 3.88 Å and 4 Te at 4.13 Å (of which 6 La are now 4.06 to 5.23 Å away, 4 O are now 4.87 Å away and 2 Te are now 5.48 to 5.51 Å away), and lies 1.8 Å off the site. At a charge of +2, it has 2 Te at 2.08 to 4.06 Å, 4 La at 2.55 to 3.40 Å and 2 O at 3.30 Å, where Te had 8 La at 3.59 Å, 8 O at 3.88 Å and 4 Te at 4.13 Å (of which 4 La are now 5.09 to 5.55 Å away, 6 O are now 4.21 to 5.41 Å away and 2 Te are now 4.95 to 6.11 Å away), and lies 2.3 Å off the site.", "Much of the conduction-band bottom lies on La, whose 4f levels r²SCAN misplaces, so the defect's levels are less sure than usual.", "At a charge of +2 it has moved so far that it is really an interstitial beside a vacancy. An electron that might trap itself beside it wasn't sought. Only the nearest neighbours are listed, so longer bonds may be left out.", "HSE06 often makes so wide a gap too narrow, by a few tenths of an eV or, in the widest, by over 2 eV, so levels may lie further from one edge or both than is given, and one just inside the true gap may be missed."]}, "run_times": {"this_property": ["Our DFT code, r²SCAN single point (5 atoms, 100 k-points): 5 s on 4 vCPUs (AMD EPYC).", "Our DFT code, HSE06 single point with band energies (5 atoms, 147 k-points, bands at 4 k-points): 54 s on 16 vCPUs (AMD EPYC).", "Our DFT code, r²SCAN single point with band energies (5 atoms, 147 k-points, bands at 4 k-points): 6 s on 4 vCPUs (AMD EPYC).", "Our DFT code, r²SCAN DFPT Γ-point phonons, permittivity and Born charges with their ground state (5 atoms, 147 k-points, further k-points of its own for the field's response): 46 s on 4 vCPUs (AMD EPYC).", "pydefect, finite-size charge corrections, 25 runs: 2 to 3 s each on 4 vCPUs, summing to 53 s.", "Its runs, timed or not, include those on the perfect crystal, and the semilocal search for the defect's structures."]}}